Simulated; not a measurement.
{"formula": "Ni2TaAl", "space_group": "Fm-3m", "property": "relaxed structure and ground state", "method": {"name": "AM05", "program": "VASP 6.6.1", "in_general": "The crystal is relaxed with density functional theory in VASP, a plane-wave PAW code, using AM05, a GGA functional, with spin. DFT starts from a learned potential's guess (PET-MAD or PET-OMat) where that lies near the starting structure, and from the starting structure too where the guess goes far. A few collinear magnetic orders are tried wherever a moment survives, and the relaxation keeps the starting symmetry unless such an order lowers it. All this is at 0 K, for perfectly ordered crystals, without zero-point energy, spin–orbit coupling, a Hubbard U or long-range dispersion forces. VASP gives the energies, forces and stresses, and our own optimiser moves the atoms and the cell, with the stress corrected for the finite cutoff."}, "structure": {"cell": {"a": 5.914}, "sites": [["Ni", "8c", 0.25, 0.25, 0.25], ["Ta", "4a", 0, 0, 0], ["Al", "4b", 0.5, 0.5, 0.5]], "relaxed_in": "AM05", "starting_structure": "a calculated one from the Materials Project", "before_relaxation": {"space_group": "Fm-3m", "cell": {"a": 5.935}, "sites": [["Ni", "8c", 0.25, 0.25, 0.25], ["Ta", "4a", 0, 0, 0], ["Al", "4b", 0.5, 0.5, 0.5]]}}, "values": {"volume_Å3_per_atom": 12.93, "density_g_per_cm3": 10.45, "formation_energy_eV_per_atom": -0.474, "band_gap_eV": 0.0, "magnetic_order": "none"}, "notes_on_the_results": {"notes": ["Relaxed Ni₂TaAl: space group Fm-3m, 4 atoms in the primitive cell, 12.93 Å³ per atom, 10.45 g/cm³", "Neighbours: Ni has 4 Al at 2.56 Å, 4 Ta at 2.56 Å and 6 Ni at 2.96 Å. Ta has 8 Ni at 2.56 Å and 6 Al at 2.96 Å. Al has 8 Ni at 2.56 Å and 6 Ta at 2.96 Å.", "Formation energy: −0.474 eV per atom, from ferromagnetic fcc Ni (space group Fm-3m), bcc Ta (space group Im-3m) and fcc Al (space group Fm-3m).", "Magnetism: no moments. No lower state came from starting with parallel spins.", "Band gap (AM05): none, so it is a metal. The density of states at the Fermi level, averaged over about 0.1 eV, is 0.54 per eV per atom."]}, "run_times": {"this_calculation": ["VASP, AM05 single point, 3 runs (4 atoms, light settings): from 14 s (432 k-points) to 25 s (5×5×5 k-mesh, spin-polarised) on 16 vCPUs (AMD EPYC), summing to 62 s.", "The learned potential PET-OMat, finite-difference Hessian to precondition DFT's relaxation, 2 runs (4 atoms): 9 to 10 s each on 4 vCPUs (Intel Xeon).", "VASP, AM05 relaxation, 2 runs (4 atoms): 1.8 min (7×7×7 k-mesh, 6 steps) and 2.1 min (13×13×13 k-mesh, 5 steps) on 16 vCPUs (AMD EPYC).", "VASP, AM05 single point with band energies (4 atoms, 1,024 k-points, bands at 83 k-points): 30 s on 16 vCPUs (Intel Xeon).", "Together these used 89 vCPU-minutes."]}}